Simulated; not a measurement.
{"formula": "C3H8MnN2O6", "space_group": "Pna2_1", "property": "magnetocrystalline anisotropy and orbital moments", "method": {"name": "r²SCAN with spin–orbit coupling, in the projected form, by second variation, without the spins' canting", "program": "dft", "known_error": "On insulators with first-row d³ or high-spin d⁵ ions in our tests, it missed the measured anisotropy by up to 0.35 meV per magnetic atom. On eight of those in the DFT code, second variation missed by up to 0.13 meV, which was half of that crystal's measured value, and gave the wrong sign for one with a tiny anisotropy. r²SCAN has no unique form for spins that can tilt. On 60 random magnets with small cells, in the DFT code but with older PAW data and coarser k-meshes, the spin–orbit part in its multicollinear form, which we trust less, differed from the projected form's by a median of 21%, and had the other sign for 6."}, "notes": ["Spin–orbit coupling is added to the collinear state by second variation. In r²SCAN the spin moments within atomic spheres are Mn ±4.26 μB. This calculation leaves out the U, so its moments and gap differ from the ground state's. Without spin–orbit coupling, and on a rough k-mesh, the gap is about 3.2 eV.", "The anisotropy is for 0 K, and includes the dipolar energy.", "The remaining notes are on the crystal's structure and ground state.", "In our tests on oxides of divalent Mn or Ni, the gap in r²SCAN with a U was mostly too narrow, by up to 1.8 eV.", "r²SCAN+U+rVV10 can choose the wrong magnetic order, or give one to a crystal that really has none."], "caution": "Some of these results are doubtful; see the notes after them.", "values": {"anisotropy_constant_MJ_per_m3": 0.0029, "anisotropy_energy_meV_per_magnetic_atom": 0.0036, "easy_axis": "b", "hard_axis": "a", "direction_is_clear_of_the_known_error": false}, "structure": {"cell": {"a": 8.764, "b": 7.828, "c": 11.585}, "sites": [["N", "4a", 0.0589, 0.0053, 0], ["N", "4a", 0.0917, 0.0023, 0.449], ["H", "4a", 0.0471, 0.5663, 0.9823], ["H", "4a", 0.0707, 0.1254, 0.0377], ["H", "4a", 0.0846, 0.1002, 0.3911], ["H", "4a", 0.0698, 0.9114, 0.0625], ["H", "4a", 0.099, 0.8919, 0.4023], ["H", "4a", 0.144, 0.9872, 0.9386], ["H", "4a", 0.1606, 0.1868, 0.7207], ["H", "4a", 0.226, 0.7376, 0.685], ["Mn", "4a", 0.0354, 0.5009, 0.2307], ["C", "4a", 0.0418, 0.4259, 0.9802], ["C", "4a", 0.1778, 0.796, 0.7634], ["C", "4a", 0.2362, 0.2811, 0.6794], ["O", "4a", 0.0158, 0.3537, 0.8855], ["O", "4a", 0.0623, 0.3469, 0.074], ["O", "4a", 0.0595, 0.7313, 0.806], ["O", "4a", 0.1282, 0.7357, 0.1579], ["O", "4a", 0.1842, 0.4265, 0.6571], ["O", "4a", 0.2544, 0.4244, 0.305]], "relaxed_in": "r²SCAN+U+rVV10 (U = 1.7 eV on Mn)", "starting_structure": "a measured one from the Crystallography Open Database"}, "ground_state": {"method": "r²SCAN+U+rVV10", "program": "dft", "energy_above_hull_meV_per_atom": 177, "magnetic_order": "antiferromagnetic"}, "notes_on_the_results": {"notes": ["In the calculated order, spins are opposed in all of the Mn–Mn pairs at 5.83 Å and in all at 5.87 Å. The real crystal's pattern can be another.", "The easiest direction comes out as b. Spins along c cost 0.0036 meV per magnetic atom more, and along a, the hardest, 0.0063. The barrier between the first two is K = 0.0029 MJ/m³. K is less than semilocal functionals usually miss by in an insulator, so which direction is easier isn't settled.", "In meV per magnetic atom, the energy along c less that along b is made of +0.0002 from spin–orbit coupling in second variation and +0.0034 from the dipolar fields between the atoms (without a sample's shape). Half the change in each element's spin–orbit energy is N +0.0000, H +0.0000, Mn +0.0019, C −0.0001, O −0.0015. That splits what two elements cause together equally between them, and would add up to the first part if second order were exact.", "Orbital moments projected on orthogonalised (Löwdin) atomic orbitals are all under 0.002 μB.", "The elements' parts nearly cancel, so second variation may be far off a self-consistent result.", "The dipolar part is summed over the spin density of the run without spin–orbit coupling. It leaves out each atom's field on itself, taking an atom to be all the points that lie nearest to it. With touching spheres as the atoms, it would be +0.0020 meV per magnetic atom, in place of +0.0034.", "In its projected form, r²SCAN sees the spin density only along the direction that is being tested, so a tilt of the spins away from that direction has no exchange field. Symmetry lets the spins cant when they lie along some of these directions. The projected form leaves out the energy of that canting, which can exceed the whole anisotropy, and reverse its sign. Second variation in the multicollinear form, which includes canting but can also give an ion a false anisotropy, above all one of spin ½, would make the whole energy along c less that along b +0.0073 meV per magnetic atom, in place of +0.0036.", "The finest k-mesh has 144 points, with a smearing of 0.05 eV. The directions are compared by their free energies at that smearing. The PAW data and the cutoff, of 594 eV, are the defaults of the DFT code.", "The remaining notes are on the crystal's structure and ground state.", "In rougher runs, whose k-points may differ, another magnetic order lies only 2.1 meV per Mn above the one that is given, and has a gap in r²SCAN+U+rVV10 that is about 0.4 eV narrower."]}, "run_times": {"this_property": ["r²SCAN single point (80 atoms, 18 k-points, spin-polarised): 5.8 min on 8 vCPUs (Intel Xeon).", "NumPy and SciPy, dipolar sum over the spin density: 4.3 min on 8 vCPUs (Intel Xeon).", "r²SCAN single point with force-theorem magnetic anisotropy, continued from the converged state, 3 runs (80 atoms, 18 k-points, spin-polarised): from 5.3 min to 26 min (144-point k-mesh for the non-self-consistent bands) on 8 vCPUs (Intel Xeon), summing to 55 min.", "Together these used 8.6 vCPU-hours."]}}